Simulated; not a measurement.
{"material": "amorphous Sn₅₂In₄₈ oxide", "family": "amorphous oxide semiconductors", "design": {"base": "Sn", "second": "In", "second_percent": 48, "third": null, "third_percent": 0, "fourth": null, "fourth_percent": 0}, "nominal_atomic_percent": {"In": 17.39, "O": 63.77, "Sn": 18.84}, "method": "One cell of this glass, which learned potentials quenched from the melt and DFT then relaxed. One cell's values scatter about the glass's. Springs kept the hot anions from pairing. So fast a quench leaves more disorder than a real glass has, and the composition may really crystallise or unmix. VASP then calculated the cells in r²SCAN+rVV10 at one k-point, without spin. A cell counts as relaxed if no force is over 0.15 eV/Å. A learned potential proposes how the ions follow a strain or a field, and directions in which it slides are pinned. That can leave one cell's modulus a fifth too high. The moduli are Voigt's averages, an upper bound. Neighbours are counted within 1.32 times the cation's usual distance to its three nearest anions, and their means are over the cations. The mean bond length averages each kind of bond's median. The formation energy is from the elements' crystals and molecules, whose runs had their own cutoff and k-meshes, with no correction. The electrons' responses are plain r²SCAN's. ε∞ is from our DFT code, by perturbation theory on a 3×3×3 mesh, with the cells as VASP had relaxed them. The ions' part of κ is VASP's, with Born charges from a finite field at one k-point. The spectrum is VASP's, of independent electrons on a 3×3×3 mesh, with the empty bands raised by HSE06's shift. Tauc's line is fitted where α is 30,000 to 200,000 per cm, and no gap is given where it ends well below the cells' lowest transitions. The index is at 633 nm, from our DFT code's ε∞, with that spectrum's dispersion.", "check_against_measurements": {"summary": "Against measurements on dense films and bulk glasses of oxides and oxynitrides, this method's mean error, and its root-mean-square error in a change, were: density 1% low and 5% (45 cases); Young's modulus 18% low and 21% (29 cases); index 1% high and 3% (34 cases); dielectric constant κ 3% low and 37% (76 cases); Tauc gap 13% low and 23% (31 cases, and 1 with no value). Over amorphous materials of all sorts, they were 1% high and 2% for 50 bond lengths, and 1% high and 13% for 53 coordination numbers. No formation energy or thermal conductivity was compared. Those cases had ε∞ from VASP's finite field at one k-point, so the index and κ with our DFT code's ε∞ haven't been compared with measurements.", "properties": {"density": {"bar": "met", "least_change_taken_as_resolved": "12%"}, "Young's modulus": {"bar": "missed, with an error in a change of 21% (23% among films), against a bar of 11% and 64% for predicting no change", "least_change_taken_as_resolved": "26%"}, "refractive index": {"bar": "missed, with an error in a change of 4.1% among films, against a bar of 3.5% and 19% for predicting no change", "least_change_taken_as_resolved": "7%"}, "dielectric constant κ": {"bar": "missed, with an error in a change of 37% (45% among films), against a bar of 15% and 90% for predicting no change", "least_change_taken_as_resolved": "57%"}, "mean bond length": {"bar": "missed, with an error in a change of 2.7% among films, against a bar of 2% and 22% for predicting no change", "least_change_taken_as_resolved": "4%"}, "mean coordination number": {"bar": "missed, with an error in a change of 13% (15% among films), against a bar of 10% and 69% for predicting no change", "least_change_taken_as_resolved": "17%"}}}, "atoms_in_the_cell": {"In": 18, "O": 65, "Sn": 19}, "density_g_per_cm3": 6.632, "youngs_modulus_gpa": 107.332, "mean_coordination": 5.703, "mean_bond_length_angstrom": 2.102, "formation_energy_ev_per_atom": -1.772, "static_dielectric_constant": 14.476, "refractive_index": 2.14, "bulk_modulus_gpa": 101.867, "shear_modulus_gpa": 40.521, "electronic_dielectric_constant": 4.328, "hse06_gap_between_levels_at_gamma_ev": 2.23, "failures": [], "structure_from_the_learned_potential": {"cubic_cell_side_angstrom": 11.066, "positions_angstrom": {"In": [[6.583, 0.145, 6.322], [7.351, 4.381, 6.159], [3.151, 9.72, 7.216], [7.176, 4.713, 0.821], [7.186, 2.042, 9.125], [6.173, 9.205, 8.855], [0.569, 9.776, 9.991], [9.243, 10.041, 8.089], [0.964, 7.161, 7.34], [2.744, 8.008, 4.315], [6.074, 8.159, 1.594], [3.137, 0.642, 4.149], [0.057, 10.035, 5.746], [8.825, 7.454, 5.63], [10.838, 8.24, 2.589], [2.115, 4.183, 8.581], [1.272, 1.359, 7.497], [5.652, 0.553, 1.172]], "O": [[2.841, 2.424, 10.67], [6.497, 3.25, 4.421], [7.441, 6.857, 0.594], [6.483, 4.087, 10.041], [2.366, 5.91, 0.431], [3.186, 2.365, 7.93], [0.468, 2.874, 8.792], [1.936, 5.289, 6.719], [0.526, 3.968, 0.549], [3.03, 9.865, 3.256], [4.283, 1.481, 2.599], [10.471, 6.335, 1.692], [9.91, 1.987, 3.93], [8.638, 3.022, 7.208], [4.073, 8.541, 5.748], [10.386, 10.143, 3.71], [4.543, 10.53, 8.495], [9.156, 9.423, 6.101], [6.432, 9.129, 6.661], [9.7, 4.907, 10.162], [8.604, 2.181, 10.542], [3.59, 3.158, 4.802], [4.134, 7.705, 0.85], [1.864, 7.675, 2.418], [1.505, 1.417, 2.894], [7.589, 0.608, 4.526], [4.608, 0.754, 5.668], [7.455, 11.033, 8.296], [0.939, 2.86, 5.946], [5.397, 5.079, 2.039], [6.288, 10.128, 2.425], [10.413, 0.759, 6.808], [7.03, 6.372, 5.484], [6.691, 9.454, 10.928], [3.755, 10.713, 0.435], [1.165, 5.993, 9.235], [4.928, 7.541, 3.311], [0.651, 9.96, 1.339], [8.636, 4.076, 2.24], [10.021, 6.547, 7.17], [9.643, 10.23, 10.188], [10.213, 7.489, 10.314], [5.213, 7.302, 9.251], [8.991, 8.951, 1.809], [10.127, 6.945, 4.131], [3.767, 5.167, 9.342], [8.76, 0.678, 2.064], [0.231, 1.513, 0.591], [0.173, 9.258, 7.954], [6.551, 2.509, 1.818], [1.947, 0.048, 9.015], [3.133, 3.942, 2.252], [9.208, 4.342, 4.995], [7.541, 8.476, 4.094], [1.981, 8.494, 10.702], [7.505, 5.605, 8.007], [5.28, 4.498, 6.936], [2.724, 7.938, 8.159], [1.991, 11.019, 5.966], [3.047, 5.892, 4.094], [5.561, 1.32, 10.313], [6.251, 2.039, 7.28], [8.149, 8.189, 8.939], [0.697, 4.294, 3.448], [1.119, 8.249, 5.538]], "Sn": [[3.681, 0.824, 9.798], [4.572, 2.628, 6.494], [10.006, 5.136, 3.286], [10.017, 2.6, 5.863], [1.907, 2.665, 1.317], [8.147, 10.167, 3.267], [10.364, 2.891, 10.397], [5.855, 7.945, 5.087], [8.015, 2.301, 3.236], [8.561, 8.642, 10.96], [1.952, 4.398, 4.946], [0.333, 5.922, 0.01], [4.973, 3.308, 3.006], [3.516, 6.039, 2.102], [2.668, 9.3, 1.37], [5.663, 5.372, 8.754], [3.219, 7.067, 9.924], [10.807, 0.549, 2.31], [9.097, 6.353, 8.895]]}}, "structure_relaxed_by_dft": {"cubic_cell_side_angstrom": 11.032, "positions_angstrom": {"In": [[6.567, 0.141, 6.299], [7.318, 4.345, 6.157], [3.147, 9.685, 7.196], [7.197, 4.684, 0.779], [7.167, 2.047, 9.085], [6.157, 9.186, 8.825], [0.561, 9.744, 9.968], [9.217, 10.041, 8.056], [0.963, 7.121, 7.335], [2.728, 7.969, 4.307], [6.075, 8.126, 1.584], [3.133, 0.655, 4.137], [0.06, 9.99, 5.729], [8.78, 7.423, 5.641], [10.803, 8.212, 2.593], [2.112, 4.144, 8.615], [1.262, 1.345, 7.477], [5.66, 0.537, 1.146]], "O": [[2.82, 2.461, 10.606], [6.482, 3.242, 4.387], [7.436, 6.837, 0.563], [6.446, 4.067, 9.989], [2.367, 5.887, 0.426], [3.195, 2.332, 7.922], [0.437, 2.862, 8.756], [1.934, 5.242, 6.727], [0.513, 3.966, 0.546], [3.011, 9.832, 3.261], [4.294, 1.46, 2.585], [10.423, 6.32, 1.691], [9.896, 1.975, 3.913], [8.655, 3.043, 7.246], [4.051, 8.462, 5.758], [10.348, 10.112, 3.704], [4.535, 10.512, 8.461], [9.116, 9.4, 6.074], [6.405, 9.093, 6.635], [9.622, 4.901, 10.164], [8.541, 2.205, 10.551], [3.58, 3.124, 4.773], [4.136, 7.693, 0.832], [1.859, 7.634, 2.405], [1.506, 1.411, 2.879], [7.571, 0.618, 4.513], [4.587, 0.728, 5.672], [7.42, 11.015, 8.275], [0.939, 2.826, 5.913], [5.406, 5.076, 2.012], [6.264, 10.093, 2.432], [10.36, 0.745, 6.801], [6.987, 6.328, 5.466], [6.667, 9.455, 10.899], [3.729, 10.705, 0.429], [1.128, 5.953, 9.207], [4.908, 7.513, 3.288], [0.647, 9.932, 1.341], [8.639, 4.051, 2.212], [9.989, 6.501, 7.153], [9.606, 10.235, 10.16], [10.198, 7.493, 10.287], [5.218, 7.29, 9.232], [8.961, 8.92, 1.807], [10.074, 6.921, 4.131], [3.756, 5.163, 9.32], [8.728, 0.67, 2.048], [0.217, 1.504, 0.575], [0.173, 9.218, 7.93], [6.543, 2.504, 1.785], [1.933, 0.05, 8.999], [3.139, 3.927, 2.221], [9.164, 4.31, 4.978], [7.506, 8.429, 4.071], [1.971, 8.465, 10.676], [7.474, 5.606, 7.977], [5.231, 4.5, 6.906], [2.719, 7.91, 8.152], [1.981, 10.978, 5.945], [3.058, 5.856, 4.089], [5.543, 1.336, 10.267], [6.285, 2.085, 7.2], [8.133, 8.185, 8.898], [0.71, 4.296, 3.429], [1.099, 8.194, 5.519]], "Sn": [[3.668, 0.844, 9.756], [4.558, 2.616, 6.471], [9.975, 5.118, 3.281], [9.98, 2.582, 5.858], [1.894, 2.666, 1.301], [8.125, 10.131, 3.271], [10.307, 2.892, 10.365], [5.825, 7.9, 5.07], [7.995, 2.295, 3.214], [8.542, 8.639, 10.92], [1.956, 4.375, 4.944], [0.333, 5.919, 0.023], [4.973, 3.296, 2.964], [3.519, 6.022, 2.094], [2.664, 9.281, 1.369], [5.636, 5.364, 8.716], [3.232, 7.061, 9.911], [10.774, 0.553, 2.304], [9.064, 6.342, 8.879]]}}, "run_times": ["melt and quench on the learned potential PET-MAD-S 1.6 (97 atoms): 3,631 s on 16 vCPUs (Intel Xeon).", "r²SCAN response to a field in our DFT code, 4 runs (97 to 102 atoms): 27 to 31 s each on one H100."]}